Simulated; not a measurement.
{"formula": "C12H8Cl2N2", "space_group": "P2_1/c", "property": "effective masses", "method": {"name": "r²SCAN+rVV10 without spin–orbit coupling or phonons, as the bare bands' conductivity masses, averaged over each edge's carriers at 300 K", "program": "The DFT code and BoltzTraP2 26.3.1"}, "notes": ["A carrier's mass is the harmonic mean over directions.", "The distance to the next band is the least at one k-point, among the states within 0.1 eV of the edge.", "Values are capped at 50 mₑ. A heavier mass is only rough, and the interpolation's noise can make it far too light.", "Coordinates of k are in the reciprocal axes of the conventional cell.", "The remaining notes are on the crystal's structure and ground state.", "In a crystal of molecules, the gap in r²SCAN+rVV10 was typically 35 to 45% narrower than by G₀W₀ in our tests."], "caution": "Some of these results are doubtful; see the notes after them.", "values": {"electron_mass_mₑ": 8.8, "electron_masses_by_direction_mₑ": {"along b": 3.0, "along c": "over 50", "normal to the bc plane": "over 50"}, "electron_density_of_states_mass_mₑ": 11, "effective_density_of_conduction_states_at_300_K_per_cm3": 9.5e+20, "conduction_bottom_at": "zone-boundary point k = (0.5, 0.5, 0)", "distance_to_the_next_conduction_band_eV": 0.0, "hole_mass_mₑ": 18, "hole_masses_by_direction_mₑ": {"along b": 7.8, "at 10° from the normal to the ab plane": 34, "at 10° from a": "over 50"}, "hole_density_of_states_mass_mₑ": 16, "effective_density_of_valence_states_at_300_K_per_cm3": 1.7e+21, "valence_top_at": "zone-boundary point k = (0.5, 0.5, 0)", "distance_to_the_next_valence_band_eV": 0.0}, "structure": {"cell": {"a": 12.653, "b": 3.739, "c": 11.494, "beta": 105.97}, "sites": [["C", "4e", 0.1176, 0.0143, 0.4456], ["C", "4e", 0.1392, 0.1417, 0.3402], ["C", "4e", 0.2018, 0.6349, 0.0387], ["C", "4e", 0.2451, 0.1211, 0.328], ["C", "4e", 0.3059, 0.6544, 0.0231], ["C", "4e", 0.3292, 0.5303, 0.9186], ["H", "4e", 0.0731, 0.2593, 0.2698], ["H", "4e", 0.1837, 0.7341, 0.1195], ["H", "4e", 0.2633, 0.2235, 0.2474], ["H", "4e", 0.4116, 0.5516, 0.9088], ["N", "4e", 0.0081, 0.0459, 0.4505], ["Cl", "4e", 0.4124, 0.6627, 0.6373]], "relaxed_in": "r²SCAN+rVV10", "starting_structure": "a measured one from the Crystallography Open Database"}, "ground_state": {"method": "r²SCAN+rVV10", "program": "dft", "energy_above_hull_meV_per_atom": 391, "magnetic_order": "none"}, "notes_on_the_results": {"notes": ["Electrons, whose edge lies at the zone-boundary point k = (0.5, 0.5, 0): 3.03 mₑ along b, 130 along c and 990 normal to the bc plane, with a harmonic mean of 8.85. Their density-of-states mass, with all bands and valleys, is 11.2 mₑ. Two bands meet at the edge, to within 5 meV.", "Holes, whose edge lies at the zone-boundary point k = (0.5, 0.5, 0): 7.85 mₑ along b, 33.7 at 10° from the normal to the ab plane and 89 at 10° from a, with a harmonic mean of 17.8. Their density-of-states mass, with all bands and valleys, is 16.3 mₑ. At the edge's own wavevector, the next band lies 0.02 eV lower. Among the states within 0.1 eV of the edge, that vertical distance falls to zero.", "HSE06 puts the valence top at Γ, so the holes' masses may differ from these."], "on_the_method": {"known_error": "We have no test on crystals of molecules or on bands as narrow as its electrons' and holes', whose masses depend strongly on the functional, and whose real carriers often hop as small polarons."}}, "run_times": {"this_property": ["r²SCAN+rVV10 single point with band energies, 6 runs (48 atoms, 18 k-points): from 6 s (bands at 2 k-points) to 32 s (bands at 320 k-points) on 16 vCPUs (AMD EPYC), summing to 2.0 min.", "BoltzTraP2, band interpolation and Boltzmann transport (48 atoms, 6 bands, 255 irreducible k-points): 4 s on 4 vCPUs (AMD EPYC).", "Together these used 32 vCPU-minutes."]}}